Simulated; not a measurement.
{"formula": "Nd(HSeO3)(SeO3)·2H2O", "space_group": "P2_12_12_1", "property": "orbital make-up of the electronic states", "method": {"name": "r²SCAN+rVV10, with Löwdin's projections of the states", "program": "our DFT code", "known_error": "In our tests on 61 crystals, our DFT code and VASP agreed within 0.05 eV on a centre and 1 point on a share nine times in ten, but another choice of orbitals often changes a share by 10 to 60% of itself, and typically moves a centre by 0.1 eV, or by 0.3 for an early metal's d and 0.7 for a metal's p."}, "notes": ["Our DFT code projects the states on free atoms' orbitals, made orthogonal by Löwdin's method, and our own script averages over energy, so counts and shares are approximate.", "A shell's centre is the mean energy of the middle 80% of its filled states, over all its element's atoms, and its marks are the means around their 10% and 90% points. Its count includes its share of the bonds, so a formally empty shell has one too.", "What a shell has below the lowest energy that is counted, as in the 2s bands of N, O and F, is left out, so its count can be short.", "Energies are from the valence-band top, and states are counted down to −12 eV. A shell may have gaps between its marks, so its centre is a mean and needn't be a level. Weight in a distant band can pull a mark far out, and the centre too.", "The shares of the highest filled and the lowest empty state are means over any states that are degenerate with them. Those within 0.3 eV can differ, since a flatter band nearby can outweigh that state.", "The rest of the states lies in shells that aren't named, such as most elements' outer s, or in no orbital, as between the atoms. Most metals' empty p shells aren't projected on, so their neighbours' counts and shares take in part of that weight.", "The d shell of Nd is wide enough to take in part of the neighbours' states, so its weight in the filled states can be too high.", "These states are calculated without spin–orbit coupling, which would split Se 4p.", "The remaining notes are on the crystal's structure and ground state.", "Nd is calculated as trivalent, with its 4f electrons held in the core, so their moment and levels are left out. Its PAW file is pslibrary's, regenerated with an added f projector that was set by agreement with VASP.", "The gap in r²SCAN+rVV10 is usually too narrow, but the 4f levels that are left out, above all Pr's and Tb's, can really lie inside a wide gap, and make the real one narrower still."], "caution": "The crystal's structure or ground state is in some doubt; see the notes after the results.", "structure": {"cell": {"a": 6.63, "b": 7.076, "c": 16.004}, "sites": [["Nd", "4a", 0.1189, 0.1569, 0.2081], ["H", "4a", 0.0155, 0.4764, 0.0985], ["H", "4a", 0.104, 0.0944, 0.9638], ["H", "4a", 0.0815, 0.2504, 0.8954], ["H", "4a", 0.1164, 0.3313, 0.0341], ["H", "4a", 0.2409, 0.1705, 0.5421], ["Se", "4a", 0.1706, 0.3437, 0.4235], ["Se", "4a", 0.1483, 0.3475, 0.725], ["O", "4a", 0.0249, 0.8388, 0.6976], ["O", "4a", 0.1158, 0.231, 0.5206], ["O", "4a", 0.0548, 0.9557, 0.0821], ["O", "4a", 0.1516, 0.218, 0.9473], ["O", "4a", 0.1453, 0.155, 0.3604], ["O", "4a", 0.1229, 0.3817, 0.0921], ["O", "4a", 0.1952, 0.4779, 0.2616], ["O", "4a", 0.1947, 0.8331, 0.2526]], "relaxed_in": "r²SCAN+rVV10", "starting_structure": "a calculated one from the Materials Project"}, "values": {"filled_shells": {"Nd 5d": {"electrons_per_atom": 1.1, "centre_eV": -3.03, "lower_mark_eV": -6.3, "upper_mark_eV": -1.0}, "H 1s": {"electrons_per_atom": 0.4, "centre_eV": -6.38, "lower_mark_eV": -7.7, "upper_mark_eV": -3.3}, "Se 4p": {"electrons_per_atom": 2.1, "centre_eV": -4.46, "lower_mark_eV": -6.5, "upper_mark_eV": -1.0}, "O 2p": {"electrons_per_atom": 4.9, "centre_eV": -2.56, "lower_mark_eV": -6.3, "upper_mark_eV": -0.5}}, "shares_within_0.3_eV_of_the_valence_band_top_percent": {"O 2p": 75, "Se 4p": 12, "Nd 5d": 1, "H 1s": 1, "the rest": 12}, "shares_within_0.3_eV_of_the_conduction_band_bottom_percent": {"Se 4p": 50, "O 2p": 21, "Nd 5d": 10, "H 1s": 2, "the rest": 18}, "shares_of_the_highest_filled_state_percent": {"O 2p": 72, "Se 4p": 14, "H 1s": 1, "the rest": 13}, "shares_of_the_lowest_empty_state_percent": {"Se 4p": 48, "O 2p": 19, "Nd 5d": 14, "H 1s": 1, "the rest": 18}}, "ground_state": {"method": "r²SCAN+rVV10", "program": "our DFT code", "energy_above_hull_meV_per_atom": 0, "magnetic_order_without_4f_moments": "none"}, "notes_on_the_results": {"notes": ["The remaining notes are on the crystal's structure and ground state.", "The crystal's relaxation moved far from the starting structure."]}, "run_times": {"this_property": ["Our DFT code, r²SCAN+rVV10 single point with density of states (64 atoms, 48 k-points, 288-point k-mesh for the density of states): 13 min on 16 vCPUs (Intel Xeon)."]}}